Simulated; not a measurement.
{"formula": "Pu2Pt2In", "space_group": "P4/mbm", "property": "surface energy and work function", "of": {"face": "(1 1 0)", "terminations": ["half a plane of Pu, with 2 In at 0.83 Å beneath it as cut", "half a plane of Pu, with Pt at 0.47 Å beneath it as cut"]}, "method": {"name": "r²SCAN on a slab", "program": "dft", "known_error": "In our r²SCAN tests on four faces of Fe and Ni, work functions were 0.25 to 1.0 eV too low, and Fe's mean surface energy matched measurement; other magnets' are untested."}, "notes": ["The slab was started in the crystal's magnetic order, and no other was tried at the face.", "Its f electrons can settle in other orbitals than the crystal's, which isn't checked directly. In our tests that moved a metal's surface energy by about 0.1 J/m², and made an oxide's far too high.", "The surface stress is rough: in our test on one face of a metal, it went from 0.8 to 1.9 N/m with the mesh and the thickness.", "The moments are sizes, for each element's outermost atoms, however deep those lie. Each is within a sphere whose radius is about 0.4 of its atom's shortest bond, so a change in that bond at the face changes the value by that alone.", "The cut leaves half of one plane on each side, and a face that ends in a whole plane can have very different values.", "The slab's two sides differ, so its energy and stress are their means, and any pair of numbers is in the order of the terminations.", "The slab is bare and stoichiometric. A learned potential (PET-OMat) chose its cut and starting positions, from which r²SCAN relaxed it, with its middle held. A reconstruction may have been missed, and no other thickness was tried.", "The values leave out spin–orbit coupling.", "The remaining notes are on the crystal's structure and ground state.", "A partly filled 5f shell has several states in r²SCAN, and a calculation can end in one that is up to 0.1 eV per atom above the lowest, with another gap and another ranking of the magnetic orders. In our tests, r²SCAN's volumes for metals with moments on plutonium ran from 6% too small to 10% too large.", "The ground state's moments on plutonium are the spins alone, without the orbital moments that spin–orbit coupling brings. The real moments on plutonium, and their order, may be quite different, and in many such metals they vanish.", "DFT can miss strong correlation in the 5f bands of plutonium, so the real states at the Fermi level may be quite different.", "r²SCAN can give a metal moments that are too large, or that the real one lacks, and can choose the wrong order."], "caution": "Some of these results are doubtful; see the notes after them.", "structure": {"cell": {"a": 7.718, "c": 3.827}, "sites": [["Pu", "4g", 0.1737, 0.6737, 0], ["Pt", "4h", 0.3697, 0.8697, 0.5], ["In", "2b", 0, 0, 0.5]], "relaxed_in": "r²SCAN", "starting_structure": "a calculated one from the Materials Project", "slab": {"atoms": 40, "thickness_A": 10.9, "surface_cell": {"a": 7.65, "b": 10.91, "gamma": 90.0}}}, "values": {"mean_surface_energy_J_per_m2": 1.24, "work_function_eV": [3.26, 3.17], "mean_tensile_surface_stress_averaged_over_directions_N_per_m": 1.1, "outer_atoms_move_out_from_slab_middle_A": [{"Pu": -0.21}, {"Pu": -0.22}], "moment_within_spheres_of_topmost_atoms_μB": [{"Pu": 4.95}, {"Pu": 5.2}], "their_moment_within_spheres_in_the_crystal_μB": [{"Pu": 4.8}, {"Pu": 4.8}]}, "ground_state": {"method": "r²SCAN", "program": "dft", "energy_above_hull_meV_per_atom": 1, "magnetic_order": "antiferromagnetic"}, "notes_on_the_results": {"notes": ["The final run, on a finer mesh than the relaxation's, leaves forces of up to 0.14 eV/Å, so the moves are rough.", "The cut breaks 14.4 Pu–In (3.43 to 3.44 Å), 12.0 Pu–Pt (2.87 to 3.07 Å) and 9.6 Pt–In (3.02 to 3.03 Å) bonds per nm², for the two new faces together.", "Another cut of this face gives 1.3 J/m², as the mean of its two sides.", "Another cut of this face gives 1.33 J/m².", "The remaining notes are on the crystal's structure and ground state.", "In its magnetic order, a distortion strains the crystal by up to 0.5% and shifts atoms by up to 0.02 Å, which is averaged out in the structure that is given.", "Spin–orbit coupling takes the ground state's density of states at the Fermi level from 1.02 to 1.67 per eV per atom. So large a change may come from a sharp peak, and is then unreliable."]}, "run_times": {"this_property": ["The learned potential PET-OMat, first guess at the structure, which DFT may not use (20 atoms): 10 s on 4 vCPUs (Intel Xeon).", "The learned potential PET-OMat, screening and relaxations of candidate slabs, 3 runs (at most 96 atoms): from 41 s (1 face) to 3.1 min (9 faces) on 16 vCPUs, summing to 5.3 min.", "r²SCAN relaxation in a fixed cell (40 atoms, 20 k-points, spin-polarised, cell with vacuum, 6 steps): 3.3 h on 16 vCPUs (Intel Xeon).", "r²SCAN relaxation in a fixed cell, 4 runs (spin-polarised, cell with vacuum): from 61 min (80 atoms, 15 k-points, 5 steps) to 3.8 h (40 atoms, 20 k-points, 4 steps) on 32 vCPUs, summing to 11 h.", "r²SCAN single point, 3 runs (spin-polarised): from 13 min (20 atoms, 480 k-points) to 1.9 h (40 atoms, 40 k-points, cell with vacuum) on 16 vCPUs (Intel Xeon), summing to 2.3 h.", "r²SCAN single point, 3 runs (40 atoms, 40 k-points, spin-polarised, cell with vacuum): 1.9 to 2.5 h each on 32 vCPUs (Intel Xeon), summing to 6.5 h.", "r²SCAN relaxation in a fixed cell, with its SCF unconverged, 4 runs (40 atoms, spin-polarised, cell with vacuum): from 59 min (20 k-points) to 2.6 h (20 k-points, 3 steps) on 16 vCPUs (Intel Xeon), summing to 5.7 h.", "r²SCAN relaxation in a fixed cell, unfinished (40 atoms, 25 k-points, spin-polarised, cell with vacuum): 5.0 h on 32 vCPUs (Intel Xeon).", "r²SCAN single point, with its SCF unconverged, 2 runs (80 atoms, 32 k-points, spin-polarised, cell with vacuum): 84 min to 2.9 h each on 32 vCPUs (Intel Xeon).", "r²SCAN single point, with its SCF unconverged, 3 runs (40 atoms, 40 k-points, spin-polarised, cell with vacuum): 87 min to 3.0 h each on 16 vCPUs (Intel Xeon), summing to 6.4 h.", "r²SCAN single point, out of memory (80 atoms, 32 k-points, spin-polarised, cell with vacuum): 4 s on 32 vCPUs (Intel Xeon).", "Together these used 1153 vCPU-hours.", "These runs were for 6 cuts of its faces together."]}}